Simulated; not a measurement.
{"formula": "C12H16Br2N2Na2O7S2", "space_group": "C2", "property": "relaxed structure and formation energy", "method": {"name": "r²SCAN+rVV10", "program": "dft", "known_error": "On molecular and organic crystals with hydrogen in our tests, none with a Hubbard U, it put 14 formation energies 0.1 eV per atom below their measured enthalpies, and made volumes 5% too small, on average. Its competing phases and elements may have used any of our builds. Put on one zero, their energies agreed within 0.13 meV per atom in nine of ten, but about one magnetic run in fifty ended in another state."}, "notes": ["The hull is built from a list of measured and predicted phases of these elements, in the same method. Most of those were relaxed by a learned potential and then loosely by DFT, which in a few left the potential's cell as it was.", "The formation energy leaves out zero-point energy, which matters with so much hydrogen.", "An organic compound can lie far above the hull and still keep, since its bonds change only over high barriers.", "The groups are judged by their atoms' distances, and leave out bonds to metals.", "A label such as C1 counts that element's sites, in the structure's order.", "Our list of phases has no other structure of this formula, so none was compared.", "The gap in r²SCAN+rVV10 is typically 20 to 30% too narrow, by our tests."], "values": {"formation_energy_eV_per_atom": -0.445, "energy_above_hull_meV_per_atom": 292, "cohesive_energy_eV_per_atom": 4.42, "band_gap_eV": 3.51, "gap_is_direct": false, "least_direct_gap_eV": 3.54, "density_g_per_cm3": 2.01, "volume_Å3_per_atom": 10.96, "magnetic_order": "none", "covalent_groups_of_non_metals_per_formula_unit": {"C6H5BrNO2S": 2, "H2O": 3}, "dimensions_of_bonding": 2, "is_polar": true, "nearest_neighbours_Å": {"O–H": 0.97, "C–H": 1.08, "C–C": 1.39, "O–S": 1.45, "N–S": 1.59, "N–Br": 1.9, "Na–O": 2.37}, "neighbours": {"Na": "6 O (1 at 2.37, 2 at 2.39 and 3 at 2.41 Å) [NaO₆ octahedron, angles 77 to 114°]", "C1, C2, C4, C5 and C6": "1 H at 1.08 to 1.09 Å and 2 C at 1.39 Å (C–C–C 119 to 121°)", "C3": "2 C at 1.39 Å (121° apart) and 1 S at 1.77 Å", "O1 and O3": "2 H at 0.97 to 0.98 Å (102 to 105° apart) and 2 Na at 2.39 to 2.41 Å (Na–O–Na 86 to 116°)", "O2": "1 S at 1.46 Å and 2 Na at 2.41 Å", "O4": "1 S at 1.45 Å and 1 Na at 2.37 Å", "N": "1 S at 1.59 Å and 1 Br at 1.90 Å (S–N–Br 110°)", "H1 and H6": "1 O at 0.98 Å, facing 1 N at 1.84 to 1.85 Å (O–H···N 167 to 174°)", "H2, H3, H4, H5 and H7": "1 C at 1.08 to 1.09 Å", "H8": "1 O at 0.97 Å, facing 1 O at 2.53 Å (O–H···O 114°)", "S": "2 O at 1.45 and 1.46 Å, 1 N at 1.59 Å and 1 C at 1.77 Å", "Br": "1 N at 1.90 Å"}, "shortest_distances_of_other_pairs_Å": {"Na–Na": 3.26}, "lowest_mixture_of_other_formulas": [{"formula": "NH4Br", "space_group": "P-43m", "share_of_atoms": 0.279, "formation_energy_eV_per_atom": -0.6, "structure_is_from": "the Materials Project"}, {"formula": "C", "share_of_atoms": 0.279}, {"formula": "Na2S·9H2O", "space_group": "P4_322", "share_of_atoms": 0.174, "formation_energy_eV_per_atom": -1.112}, {"formula": "H2O", "space_group": "R-3", "share_of_atoms": 0.122, "formation_energy_eV_per_atom": -1.067, "structure_is_from": "the Materials Project"}, {"formula": "Na2SO4", "space_group": "Fddd", "share_of_atoms": 0.122, "formation_energy_eV_per_atom": -2.009, "structure_is_from": "the Materials Project"}, {"formula": "S", "share_of_atoms": 0.023}], "energy_above_that_mixture_meV_per_atom": 292}, "measured": ["Measured at an unlisted temperature: a = 10.521 Å, b = 6.760 Å, c = 14.853 Å and β = 103.97° (Acta Crystallographica E, 2007; COD 2213755). The relaxed volume is 8.0% smaller. In the measured cell, the relaxed fractional coordinates put the farthest atom 0.48 Å from its measured place.", "Measured: volume 11.92 Å³/atom (293 K, diffraction)."], "structure": {"cell": {"a": 10.14, "b": 6.647, "c": 14.573, "beta": 106.31}, "sites": [["Na", "4c", 0.1326, 0.0007, 0.9574], ["C", "4c", 0.0638, 0.1669, 0.3117], ["C", "4c", 0.0651, 0.073, 0.3969], ["C", "4c", 0.1849, 0.1796, 0.2848], ["C", "4c", 0.1932, 0.5042, 0.5734], ["C", "4c", 0.1926, 0.6, 0.6583], ["C", "4c", 0.1867, -0.0088, 0.4545], ["O", "2a", 0, 0.7383, 0], ["O", "4c", 0.0951, 0.1418, 0.1002], ["O", "4c", 0.1907, 0.334, 0.9203], ["O", "4c", 0.1851, 0.8179, 0.8322], ["N", "4c", 0.0789, 0.4768, 0.1583], ["H", "4c", 0.0337, 0.6457, 0.054], ["H", "4c", 0.0311, 0.227, 0.7344], ["H", "4c", -0.0299, 0.0618, 0.4167], ["H", "4c", 0.0998, 0.4382, 0.5284], ["H", "4c", 0.0994, 0.6127, 0.6806], ["H", "4c", 0.103, 0.4017, 0.8897], ["H", "4c", 0.1889, 0.9157, 0.5208], ["H", "4c", 0.2431, 0.3435, 0.8743], ["S", "4c", 0.1746, 0.2839, 0.1709], ["Br", "4c", 0.1598, 0.6704, 0.2537]], "relaxed_in": "r²SCAN+rVV10", "before_relaxation": {"source": "a measured one from the Crystallography Open Database", "space_group": "C2", "cell": {"a": 10.521, "b": 6.76, "c": 14.853, "beta": 103.97}, "sites": [["Na", "4c", 0.1374, 0, 0.9628], ["C", "4c", 0.074, 0.1451, 0.3133], ["C", "4c", 0.0872, 0.0575, 0.3989], ["C", "4c", 0.1829, 0.1783, 0.2788], ["C", "4c", 0.1873, 0.5237, 0.5859], ["C", "4c", 0.1962, 0.6202, 0.6726], ["C", "4c", 0.2047, 0.0019, 0.4482], ["O", "2a", 0, 0.7348, 0], ["O", "4c", 0.085, 0.1432, 0.1003], ["O", "4c", 0.1974, 0.3267, 0.9176], ["O", "4c", 0.2112, 0.8295, 0.8454], ["N", "4c", 0.0639, 0.4678, 0.1612], ["H", "4c", 0.005, 0.6509, 0.043], ["H", "4c", 0.0085, 0.182, 0.7213], ["H", "4c", 0.0138, 0.0374, 0.4223], ["H", "4c", 0.107, 0.4755, 0.5524], ["H", "4c", 0.1222, 0.6424, 0.6951], ["H", "4c", 0.13, 0.3939, 0.893], ["H", "4c", 0.2131, 0.9472, 0.5068], ["H", "4c", 0.242, 0.3209, 0.877], ["S", "4c", 0.1591, 0.2856, 0.1664], ["Br", "4c", 0.1394, 0.6596, 0.2507]]}}, "notes_on_the_results": {"notes": ["DFT reaches this structure both by itself and after a learned potential has taken the relaxation's first steps. No distortion of lower symmetry was looked for, except any that an order of spins or orbitals brings, so the crystal may be unstable against one.", "Its volume ends 8% smaller than in the measured structure from which it began. The calculation leaves out thermal and zero-point expansion.", "Through its 6 O, Na shares a face with 1 Na, and corners with 2 Na (Na–O–Na 116°) and 3 S. Through its 2 O and 1 N, S shares corners with 3 Na. That count leaves out C and Br.", "The strongest bonds, judged by their lengths, form layers, and the shortest contact between those is H–H at 1.96 Å. Between atoms other than H it is C–C at 3.61 Å.", "The formation energy is relative to bcc Na, graphite, O₂ molecules, N₂ molecules, H₂ molecules, orthorhombic S₈ and solid Br₂.", "No moments survive from a start with parallel spins.", "The band gap is indirect, from a point near k = (0, 0.6, 0) to the zone-boundary point k = (1, 0, −0.5). The least direct gap lies at a point near k = (1, 0.25, −0.5). Here k is in the reciprocal axes of the conventional cell."]}, "run_times": {"relaxation_and_ground_state": ["The learned potential PET-MAD, first guess at the structure, which DFT may not use (43 atoms): 19 s on 4 vCPUs (Intel Xeon).", "r²SCAN+rVV10 single point, 2 runs (43 atoms, 24 k-points, spin-polarised): 16 to 18 s each on 16 vCPUs (AMD EPYC).", "r²SCAN+rVV10 relaxation, 3 runs (43 atoms): from 28 s (100 k-points, 2 steps) to 43 s (24 k-points, 13 steps) on 16 vCPUs (AMD EPYC), summing to 1.7 min.", "r²SCAN+rVV10 single point with band energies, 2 runs (43 atoms, 24 k-points): 20 s (bands at 37 k-points) and 22 s (bands at 44 k-points) on 16 vCPUs (AMD EPYC).", "Together these used 49 vCPU-minutes."]}}